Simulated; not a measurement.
{"formula": "CsSnBr3", "space_group": "Pm-3m", "property": "relaxed structure and formation energy", "method": {"name": "r²SCAN+rVV10", "program": "dft", "known_error": "On compounds with a large volume per atom in our tests, it missed measured formation enthalpies by 0.06 eV per atom and volumes by 1.7% on average. Its competing phases and elements may have used any of our builds. Put on one zero, their energies agreed within 0.13 meV per atom in nine of ten, but about one magnetic run in fifty ended in another state."}, "notes": ["The values with spin–orbit coupling rest on a further run, with no atom moved. All the others leave it out.", "The hull is built from a list of measured and predicted phases of these elements, in the same method. Most of those were relaxed by a learned potential and then loosely by DFT, which in a few left the potential's cell as it was.", "The formation energy is relative to bcc Cs, grey Sn and solid Br₂.", "A real form can lie above another if it is made at high pressure or temperature. DFT can also misrank two forms, as r²SCAN puts rutile above anatase, and hcp Co above bcc.", "Its two gaps alone don't show whether spin–orbit coupling has inverted the bands.", "With spin–orbit coupling a gap in r²SCAN+rVV10 is usually too narrow, unless the bands are inverted, so it needn't be nearer the real one than the gap without."], "caution": "Some of these results are doubtful; see the notes after them.", "values": {"formation_energy_eV_per_atom": -1.351, "energy_above_hull_meV_per_atom": 6, "cohesive_energy_eV_per_atom": 3.09, "band_gap_eV": 0.45, "gap_is_direct": true, "least_direct_gap_eV": 0.45, "density_g_per_cm3": 4.24, "volume_Å3_per_atom": 38.47, "magnetic_order": "none", "formation_energy_with_spin_orbit_eV_per_atom": -1.343, "band_gap_with_spin_orbit_eV": 0.09, "least_direct_gap_with_spin_orbit_eV": 0.09, "dimensions_of_bonding": 3, "is_polar": false, "nearest_neighbours_Å": {"Sn–Br": 2.89, "Cs–Br": 4.08}, "neighbours": {"Cs": "12 Br at 4.08 Å [CsBr₁₂ cuboctahedron]", "Sn": "6 Br at 2.89 Å [SnBr₆ octahedron]", "Br": "2 Sn at 2.89 Å (180° apart) and 4 Cs at 4.08 Å"}, "lowest_mixture_of_other_formulas": [{"formula": "CsSn2Br5", "space_group": "I4/mcm", "share_of_atoms": 0.686, "formation_energy_eV_per_atom": -1.18, "structure_is_from": "the Materials Project"}, {"formula": "Cs4SnBr6", "space_group": "R-3c", "share_of_atoms": 0.314, "formation_energy_eV_per_atom": -1.741, "structure_is_by_analogy": true}], "energy_above_that_mixture_meV_per_atom": 6}, "structure": {"cell": {"a": 5.773}, "sites": [["Cs", "1a", 0, 0, 0], ["Sn", "1b", 0.5, 0.5, 0.5], ["Br", "3c", 0, 0.5, 0.5]], "relaxed_in": "r²SCAN+rVV10", "before_relaxation": {"source": "a calculated one from the Materials Project", "space_group": "Pm-3m", "cell": {"a": 5.839}, "sites": [["Cs", "1a", 0, 0, 0], ["Sn", "1b", 0.5, 0.5, 0.5], ["Br", "3c", 0, 0.5, 0.5]]}}, "measured": ["The measured melting point is about 720 K (quoted by Kobayashi et al., Materials Transactions, 2024).", "The measured linear thermal expansion is 35 × 10⁻⁶/K, from 300 to 420 K, by x-ray total scattering, on a powder (Fabini et al., Journal of the American Chemical Society, 2016).", "The measured ionisation energy is 5.82 eV, from a fit of the calculated density of states, by ultraviolet photoemission, on a film (Tao et al., arXiv:1902.06646, 2019).", "The measured isomer shift of its Sn atoms is 3.9 mm/s, against SnO₂, at room temperature, by Mössbauer spectroscopy, on a powder (Dalpian et al., arXiv:1705.01565, 2017).", "The measured activation energy for migration of its Br atoms is 0.299 eV, of diffusion, which may include making the defects, from 230 to 418 K, by NMR spin-lattice relaxation, on a sample made in solution (Karmakar et al., Chemical Science, 2020).", "A measured gap includes the effects of vibrations and of spin–orbit coupling, which usually narrow it, and an optical one is lower again by the exciton's binding. Where the gap is indirect, a value that isn't said to be direct or indirect may be the lowest direct gap."], "notes_on_the_results": {"notes": ["A learned potential took the relaxation's first steps, and DFT finished it. Its relaxation looked for no distortion of lower symmetry, except any that an order of spins or orbitals brings. A separate calculation of its harmonic phonons, in the same method, gave an imaginary mode. That may mean that the crystal would distort at 0 K. These values are for the structure as given.", "With a gap as narrow as this crystal's, r²SCAN+rVV10 can put the wrong valley lowest, as it does in Ge.", "Through its 6 Br, Sn shares corners with 6 Sn (Sn–Br–Sn 180°). That count leaves out Cs.", "Another structure of this formula, one from the Materials Project in space group Pnma, lies 6 meV per atom below the crystal. That structure has a formation energy of −1.356 eV per atom and 38.5 Å³ per atom, and is listed with 20 atoms in its primitive cell. On its own mesh of k-points, that structure's gap is 0.8 eV in r²SCAN+rVV10 (a full calculation, which looks between those k-points, may find it up to 1 eV narrower, or closed).", "The relaxed crystal is itself among the listed phases, one from the Materials Project, and the Materials Project or the COD lists a sample in its space group.", "No moments survive from a start with parallel spins.", "The band gap is direct, at R.", "In r²SCAN+rVV10, a gap as narrow as this crystal's is often half the real one, or less."]}, "run_times": {"relaxation_and_ground_state": ["r²SCAN+rVV10 single point, 2 runs (5 atoms, 54 k-points): 6 s (spin-polarised) and 7 s on 4 vCPUs (Intel Xeon).", "r²SCAN+rVV10 relaxation, 2 runs (5 atoms): 15 s (5×5×5 k-mesh, 5 steps) and 19 s (256 k-points, 4 steps) on 4 vCPUs (Intel Xeon).", "r²SCAN+rVV10 single point with band energies, 2 runs (5 atoms, 128 k-points): 11 s (bands at 2 k-points) and 13 s (bands at 48 k-points) on 4 vCPUs (Intel Xeon).", "r²SCAN+rVV10+SOC single point with band energies (5 atoms, 54 k-points, bands at 6 k-points): 14 s on 4 vCPUs (Intel Xeon).", "r²SCAN+rVV10+SOC single point with band energies (5 atoms, 54 k-points, with a search for the band edges over many further k-points): 6 s on 16 vCPUs (Intel Xeon).", "Together these used 7.3 vCPU-minutes."]}}